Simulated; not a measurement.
{"formula": "Ba2Al6O11", "space_group": "Pnnm", "property": "barrier to an ion's migration", "of": {"ion": "Ba", "charge": 2, "mechanism": "interstitial", "path": "the easiest"}, "method": {"name": "r²SCAN in a supercell, on paths from nudged elastic bands in the learned potential PET-MAD", "program": "The DFT code, with UPET 0.3.1 and ASE 3.30 for the paths", "known_error": "For insulators' own interstitials we have compared only four barriers with measurements, and plain r²SCAN was 0.2 to 0.4 eV too low for F in three fluorites, and 0.06 for Ag in AgBr; the highest of those barriers is about 1.0 eV."}, "notes": ["The barrier is the least energy, above the lowest form of one isolated interstitial, at which the hops that were found join into an endless path. The energy to make the interstitial, its binding to other defects, and zero-point motion are left out.", "The supercell has 152 atoms and repeats every 9.8 Å, with the crystal's lattice held. The interstitial is made by adding Ba²⁺, against a uniform background charge, so no polaron goes with it.", "The potential's own figures, the hops' lengths and the size corrections come from structures that the learned potential PET-MAD relaxed and DFT didn't. The potential was trained on r²SCAN, and has no notion of charge.", "Each energy has its own size correction, for the strain between the defect and its periodic copies, which the potential finds in a cell of 304 atoms. The nearest copies lie hardly farther off in the larger cell, so it shows only part of the strain. By a sum over point charges, the charge's interaction with its copies makes the barrier too high by about 0.9 eV divided by the static permittivity, which wasn't calculated.", "The search follows a limited number of forms and hops, and can miss a lower path.", "Fixed settings of the search for hops, unless a run says otherwise: BFGS relaxes the defect's forms to 0.015 eV/Å or for 150 steps, whichever comes first. Each hop is first relaxed halfway along, in up to 5 of the roomiest ways past the atoms in between. Only hops that may bear on a barrier, and a few more, get a band, by one of those ways. Another way gets one only if its middle lies below that band's top, so a lower way can be missed. A band starts with 5 to 9 images between its ends, and has springs of 1 eV/Å² and the improved tangent. FIRE moves it to 0.3 eV/Å or for 25 steps, and then, with its top image climbing and looser limits for the others, to 0.04 eV/Å or for 80 steps. A band that passes a resting place is split there. A top image that hasn't settled is then moved on its own, by BFGS. A hop is given up if its ends relax to other places, if over 0.12 eV/Å is left on its top image, or if an atom jumps over 2.2 Å between images. In a larger cell BFGS relaxes each form and saddle to 0.01 eV/Å or for 110 steps, with a saddle kept from moving along its unstable mode, or along its band if none is found. It counts as lost there if its fastest atom's distance to one of its 4 nearest neighbours changes by over 0.3 Å. Any band still running 120 minutes into the search is stopped, and so is any relaxation at 180 minutes.", "Fixed settings of the denser bands in PET-MAD: up to 12 hops that still have no saddle, and may decide the easiest path or the barrier that was asked for, get such bands from two starts, and keep the lower. Those have 7 to 35 images between their ends, whatever number the run has set, and springs of 5 eV/Å². FIRE moves them whole for up to 250 steps, and only then do their top images climb, by BFGS. They are given up 220 minutes into the search, and in this potential the search's other two limits on time are 180 minutes longer than usual.", "Fixed settings of DFT's correction of a hop: it takes up to 10 quasi-Newton steps, which start from the potential's force constants and move no atom over 0.2 Å. They end once the next is predicted to change the energy by under 0.02 eV, or 0.06 after the last that is allowed, and that change is added. A saddle whose first forces reach 0.15 eV/Å (rms) is also tested by a step off it, if any step is left.", "The remaining notes are on the crystal's structure and ground state.", "The gap in r²SCAN is typically 20 to 30% too narrow, by our tests."], "values": {"barrier_eV": 1.86, "path_crosses_the_crystal": "along a", "hops_calculated_in_DFT": [{"between": "two like interstitial sites", "atoms_move_by_Å": [3.16, 2.82], "saddle_above_the_lowest_form_eV": 1.86}], "neighbours_of_the_ion_that_moves_farthest": {"at_the_limiting_saddle": "6 O at 2.51 to 2.72 Å, 2 more O at 3.04 Å and 6 Al at 3.05 to 3.27 Å", "nearest_other_atom_there": "Ba at 3.03 Å", "nearest_O_there_had_they_not_moved": "2.05 to 3.08 Å", "nearest_O_when_it_is_on_its_lattice_site": "9 at 2.71 to 3.04 Å"}, "size_correction_in_the_barrier_eV": -0.14, "by_the_learned_potential_alone": {"barrier_eV": 1.7, "energies_along_the_limiting_hop_without_size_correction_eV": [0.01, 0.27, 1.04, 1.84, 1.02, 0.27, 0.01], "limiting_hop_bows_by_Å": 0.1}}, "structure": {"cell": {"a": 4.923, "b": 22.766, "c": 8.483}, "sites": [["Ba", "4g", 0.0305, 0.1558, 0], ["Ba", "4g", 0.3936, 0.6386, 0], ["Al", "2a", 0, 0, 0], ["Al", "2c", 0, 0.5, 0], ["Al", "4e", 0, 0, 0.3327], ["Al", "8h", 0.011, 0.4274, 0.3194], ["Al", "8h", 0.1129, 0.2869, 0.2039], ["O", "4g", 0.0649, 0.2953, 0], ["O", "4g", 0.3274, 0.4579, 0], ["O", "4g", 0.3338, 0.0565, 0], ["O", "8h", 0.011, 0.3501, 0.3058], ["O", "8h", 0.0365, 0.7792, 0.2644], ["O", "8h", 0.1519, 0.9538, 0.1626], ["O", "8h", 0.1763, 0.5461, 0.1601]], "relaxed_in": "r²SCAN", "starting_structure": "a guess, made by putting other elements into another crystal's structure, and relaxing or resizing it with learned potentials"}, "ground_state": {"method": "r²SCAN", "program": "dft", "energy_above_hull_meV_per_atom": 0, "magnetic_order": "none"}, "notes_on_the_results": {"notes": ["As the potential relaxes it, without DFT, the interstitial is at (0.57, 0.23, 0.00), with 8 O at 2.57 to 2.95 Å, 4 Al at 2.86 to 3.18 Å and 3 Ba at 3.15 to 3.45 Å.", "On the potential's interstitial and saddle, r²SCAN found forces of 0.08 eV/Å (rms). Relaxing them in r²SCAN moved atoms by up to 0.06 Å. That took 1 step for the interstitial and 1 step for the saddle.", "Of 5 candidate hops, the potential has a finished band for each. With no correction for the cell's size, it has the limiting hop's top at 1.84 eV. The lowest hops that this calculation left to the potential are one of 4.92 Å along a, with its top at 2.98 eV; one of 4.99 Å, at 3.07 eV by a path that bows 3.0 Å; one in which 2 atoms move, but not in step, by 4.98 and 2.82 Å, at 3.08 eV.", "By the potential alone, on structures that it relaxed and with its size corrections, joining hops into one network in the ac plane takes 1.2 eV more than its own easiest path. As the potential relaxes it, the path of that network's highest hop bows 3.0 Å, so there may be other ways between its ends, which weren't followed. The search sought no hop to a further resting place, which the potential alone puts 1.76 eV above the lowest form in the cell of 152 atoms. That is below the potential's own top for that network's highest hop, so a path by way of it might be lower.", "No barrier is given for all three directions, since the search in the learned potential found no path in all three directions among the hops of up to 6.3 Å that it screened. Longer hops, and paths by way of any but the lowest few resting places, weren't tried.", "In the supercell the potential has 1.84 eV for the saddle that limits its own easiest path, and on the same structures, with no atom moved, a second potential, PET-OMat, has 2.03 eV."]}, "run_times": {"this_property": ["The learned potential PET-MAD, relaxations and nudged elastic bands for an interstitial's hops, then single points of the smaller cell in PET-OMat (153 atoms, at least 5 paths, minima and saddles relaxed again with 305 atoms): 89 min on 16 vCPUs (Intel Xeon).", "The learned potential PET-MAD, finite-difference Hessian to precondition DFT's steps, 2 runs (153 atoms): 5.0 to 5.2 min each on 4 vCPUs (AMD EPYC).", "r²SCAN single point, 4 runs (153 atoms, 1 k-point, charged cell): 23 to 34 s each on 16 vCPUs (Intel Xeon), summing to 1.9 min.", "Together these used 25 vCPU-hours."]}}